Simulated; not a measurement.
{"formula": "Ga4GeSb2Te", "space_group": "I-42m", "property": "point defect", "of": {"defect": "Gd on Ga's site"}, "method": {"name": "r²SCAN+rVV10 supercell at one k-point, searched from several starting structures in PBEsol, corrected for its size, and set against HSE06's band edges, with the 4f electrons of Gd held in the core, as many as Gd³⁺ has, but put in the valence for a final correction to the energy", "program": "VASP 6.6.1, with our DFT code for the band edges and the permittivity, our DFT code for the search for higher spins, and pydefect 0.10.1 for the correction", "known_error": "This sort of defect wasn't checked systematically, but donors' levels deeper than 0.1 eV were 0.4 eV from measured ones on average, and anion vacancies' 0.6 eV; any level at which the 4f shell of Gd gains or loses an electron is missing, and so is any charge that needs one; formation energies were 0.5 eV off for Schottky and Frenkel pairs, nearly all in halides, and a like calculation of neutral oxygen vacancies was 0.8 eV off. The correction for Gd's 4f electrons hasn't been checked against measurement."}, "notes": ["Charges from +2 to −2 were calculated, in a supercell of 48 atoms whose images lie 11.3 Å apart. There, at one mean-value k-point, away from Γ, VASP relaxed 19 defect structures with PBEsol, and then, with r²SCAN+rVV10, the best at each charge that the defect held. A relaxation stops, often at its first step in the second functional, once it is predicted to gain under 4 meV more in the first or 8 meV in the second, and that gain is counted. One that runs out of steps may have up to 50 meV left. The size correction (after Kumagai and Oba) uses a static permittivity of 16.1 to 16.5 by axis.", "The remaining notes are on the crystal's structure and ground state.", "The ground state's two gaps alone don't show whether spin–orbit coupling has inverted the bands.", "Without spin–orbit coupling, a narrow gap in r²SCAN+rVV10 of a compound of Sb, Te, Hg or Tl can be too wide as well as too narrow.", "With spin–orbit coupling a gap in r²SCAN+rVV10 is usually too narrow, unless the bands are inverted, so it needn't be nearer the real one than the gap without."], "caution": "Some of these results are doubtful; see the notes after them.", "structure": {"cell": {"a": 6.022, "c": 12.047}, "sites": [["Ga", "8i", 0.228, 0.228, 0.1223], ["Ge", "2a", 0, 0, 0], ["Sb", "4d", 0, 0.5, 0.25], ["Te", "2b", 0, 0, 0.5]], "relaxed_in": "r²SCAN+rVV10", "starting_structure": "a calculated one, made by putting other elements into a structure from the Materials Project or the Crystallography Open Database and relaxing it with the learned potential PET-OMat"}, "values": {"host_band_gap_eV": 0.91, "stable_charges": [0], "further_charges_may_be_stable": true, "transition_levels": [], "formation_energy_with_fermi_level_at_valence_band_top_eV": {"+1": 2.98, "0": 2.62}, "formation_energy_with_fermi_level_in_mid_gap_eV": 2.62, "growth_for_these_energies": {"favours_the_defect": "most", "chemical_potentials_from_elements_at_0_K_eV": {"Gd": -2.77, "Ga": 0.0}, "in_equilibrium_with": ["the phases into which the crystal would decompose, in its place", "elemental Ga", "elemental Ge", "solid Ga₂GeTe from Alexandria", "solid Gd₂Te₃ from the Materials Project"]}}, "ground_state": {"method": "r²SCAN+rVV10", "program": "our DFT code", "energy_above_hull_meV_per_atom": 5, "magnetic_order": "none"}, "notes_on_the_results": {"notes": ["Aligned by the mean electrostatic potential, HSE06's valence-band top lies 0.13 eV below r²SCAN+rVV10's, and its conduction-band bottom 0.23 eV above r²SCAN+rVV10's, whose gap is 0.55 eV with the supercell's settings. These values leave out spin–orbit coupling, which narrows the ground state's gap by 0.19 eV. Unless it is said below, a deep level stays put while those edges move, so its depth changes by that edge's shift.", "The defect seems to be neutral at every Fermi level, with no level in the gap. It isn't known whether the defect can turn positive. It isn't known whether the defect can turn negative.", "At a charge of 0, it has 1 Ge at 2.79 Å, 3 Ga at 2.88 to 3.08 Å, 4 Sb at 2.95 to 3.24 Å and 1 Te at 3.24 Å, where Ga had 1 Ge at 2.44 Å, 2 Sb at 2.63 Å and 1 Te at 2.75 Å (of which 1 Te is now 4.72 Å away), and lies 2.1 Å off the site.", "These energies put the crystal 5 meV per atom above its competing phases of other formulas, which is within the functional's error, so it is taken as level with them, which narrows the chemical potentials' range or fixes them.", "Where a closed shell's last filled and first empty orbitals lay close in energy and were at least partly localised, our DFT code relaxed it in r²SCAN+rVV10 both without spin and as a triplet. For the charge of +2, where they lay 0.22 eV apart, the triplet was then relaxed in VASP too, and there it lies 0.02 eV lower than the closed shell, and so takes its place. So the spin at +2 is unsure in r²SCAN+rVV10. No state with opposed spins and no net moment was sought.", "The 4f electrons of Gd are held in the core, so any band edge, level or trapping that they would bring is left out. But the competing phases have those electrons in the valence. So VASP repeated the finished supercell that way at a charge of 0, with the atoms held and seven more unpaired electrons, and likewise the ferromagnetic metal. That moved the formation energy by +0.15 eV at 0, which the energies here include. The change at 0 is taken to hold at a charge of +1 too, where Gd's own state is much the same. The change wasn't calculated at charges of +2, −1 and −2, where Gd's share of the defect's electrons, or of their spin, may differ. An energy or a crossing that is quoted there borrows another charge's change. That matters most where Gd has an unpaired electron, which may gain a few tenths of an eV by aligning with the 4f spin. Each charge's spin and structure were chosen with the 4f electrons still in the core.", "This method gives each carrier all of its band edge's move from r²SCAN to HSE06, or none of it, though a carrier may really take a part. Carriers in a wide orbital are given all of it, which raises the calculated state by 0.3 eV at a charge of +2, 0.1 eV at +1, 0.2 eV at −1 and 0.5 eV at −2, and may be too much. So the energy at a charge of +2, −1 or −2 turns on that, and isn't settled.", "The supercell's shape and volume were held, and the strain around this Gd reaches its images, so the formation energies may be too high or too low.", "At a charge of +1, where it isn't stable, the last carriers may be the band's own, which only so small a cell holds near the defect. At a charge of 0 it has moved so far that it is really an interstitial beside a vacancy. An electron that might trap itself beside it wasn't sought. Only the nearest neighbours are listed, so longer bonds may be left out.", "With two or more holes, this defect may have a lower structure than the search found, since the atoms around it can then bond or move in more ways than were tried. So the values that this is likeliest to change aren't given, and the others are for the structures that were found."]}, "run_times": {"this_property": ["Our DFT code, r²SCAN single point, 2 runs (8 atoms): 8 s (75 k-points) and 9 s (200 k-points) on 4 vCPUs (Intel Xeon).", "Our DFT code, r²SCAN single point with band energies, 3 runs (8 atoms, 5×5×5 k-mesh): from 9 s (bands at 4 k-points) to 20 s (bands at 70 k-points) on 4 vCPUs (Intel Xeon), summing to 39 s.", "Our DFT code, HSE06 single point with band energies (8 atoms, 75 k-points, bands at 1 k-point): 53 s on 16 vCPUs (AMD EPYC).", "Our DFT code, r²SCAN DFPT Γ-point phonons, permittivity and Born charges with their ground state (8 atoms, 200 k-points, further k-points of its own for the field's response): 2.4 min on 16 vCPUs (Intel Xeon).", "pydefect, finite-size charge corrections, 22 runs: 2 to 3 s each on 4 vCPUs (AMD EPYC), summing to 51 s.", "Our DFT code, r²SCAN+rVV10 relaxation of a supercell's atoms, to compare its spins, 2 runs (48 atoms, 1 k-point): 95 s (3 steps) and 4.9 min (spin-polarised, 5 steps) on 4 vCPUs (Intel Xeon).", "Its runs, timed or not, include those on the perfect crystal, and any on an element, but not those behind its hull of competing phases."]}}